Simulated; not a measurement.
{"formula": "Rb4CmF10", "space_group": "P-1", "property": "band gap", "method": {"name": "HSE06, without phonons or spin–orbit coupling, but for the values that name the coupling", "program": "dft", "known_error": "We have no test on such magnets, and in our tests on four magnetic dioxides of actinides HSE06 missed the measured gap by 0.3 eV on average."}, "notes": ["The least direct gap is taken within one spin.", "HSE06's band edges were sought on its k-mesh, at points where the ground state's bands lie at or near their edges, and where its own levels pointed to a narrower gap. So a place that symmetry doesn't fix is usually taken from those bands, and is only rough.", "That is with the moments along c, and is only an estimate, since a magnet's band edges may be other states in the two methods.", "Coordinates of k are in the reciprocal axes of the conventional cell.", "The remaining notes are on the crystal's structure and ground state.", "Nearly all the compounds of Cm from which the hull is built are copies of like elements' compounds, so a missing competing phase is likelier than usual.", "A partly filled 5f shell has several states in r²SCAN, and a calculation can end in one that is up to 0.1 eV per atom above the lowest, with another gap and another ranking of the magnetic orders. An order of the 5f electrons can distort a crystal far more here than it really does: in our tests it strained a cubic one by 3.5%.", "The ground state's moments on curium are the spins alone, without the orbital moments that spin–orbit coupling brings. The real moments on curium, and their order, may be quite different, or they may vanish.", "r²SCAN puts the filled 5f levels of curium too high and the empty ones too low, so the real gap may be much wider than r²SCAN's, as it was by 1.5 to 2 eV in our tests of three dioxides.", "r²SCAN can choose the wrong magnetic order, or give one to a crystal that really has none."], "caution": "The crystal's structure or ground state is in some doubt; see the notes after the results.", "values": {"band_gap_eV": 1.21, "gap_type": "indirect, but nearly direct", "valence_top_at": "zone-boundary point k = (0, 0.5, 0)", "conduction_bottom_at": "zone-boundary point k = (0.5, 0.5, 0.5)", "least_direct_gap_eV": 1.24, "least_direct_gap_at": "near k = (0.24, 0.41, 0.02)", "band_gap_with_spin_orbit_eV": 1.23}, "structure": {"cell": {"a": 6.004, "b": 7.514, "c": 7.72, "alpha": 78.77, "beta": 67.35, "gamma": 67.36}, "sites": [["Rb", "2i", 0.2268, 0.3922, 0.1643], ["Rb", "2i", 0.3868, 0.8102, 0.4115], ["Cm", "1a", 0, 0, 0], ["F", "2i", 0.0462, 0.0832, 0.2418], ["F", "2i", 0.1323, 0.2407, 0.9078], ["F", "2i", 0.1666, 0.4961, 0.5039], ["F", "2i", 0.2901, 0.7578, 0.0942], ["F", "2i", 0.3695, 0.9136, 0.7609]], "relaxed_in": "r²SCAN", "starting_structure": "a guess, made by putting other elements into another crystal's structure, with its cell estimated from like compounds, by learned potentials and a fit to DFT's volumes"}, "ground_state": {"method": "r²SCAN", "program": "dft", "energy_above_hull_meV_per_atom": 21, "band_gap_eV": 0.27, "band_gap_with_spin_orbit_eV": 0.29, "magnetic_order": "ferrimagnetic", "kind_of_order_is_decided_in_this_method": false}, "notes_on_the_results": {"notes": ["Both edges belong to the majority spin.", "The gap with spin–orbit coupling is HSE06's, plus the 0.02 eV that the coupling adds to the gap in r²SCAN on this structure.", "The coupling changes the ground state's gap by at most a third, and on average narrows its direct gaps by under a third of the least one, so the bands are taken not to be inverted by it.", "The remaining notes are on the crystal's structure and ground state.", "The crystal's relaxation began in space group I4/m with 15 atoms in the primitive cell, and didn't keep that symmetry.", "The magnetic order is undecided, since the lowest states are too close to rank with confidence."]}, "run_times": {"this_property": ["HSE06 single point with band energies (15 atoms, 36 k-points, bands at 9 k-points, spin-polarised): 21 min on 16 vCPUs (Intel Xeon).", "PBEsol+U single point (15 atoms, 12 k-points, spin-polarised): 37 s on 4 vCPUs (Intel Xeon).", "PBEsol+U single point (15 atoms, 12 k-points, spin-polarised): 6 s on 16 vCPUs (Intel Xeon).", "PBEsol+U search for the lowest filling of the orbitals (15 atoms, 12 k-points, spin-polarised, light settings): 23 s on 4 vCPUs (Intel Xeon).", "HSE06 single point (15 atoms, 36 k-points, spin-polarised): 11 min on 16 vCPUs (Intel Xeon).", "Together these used 8.4 vCPU-hours."]}}